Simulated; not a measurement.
{"series": "A metal's adatom takes a ligand from the terrace and desorbs (the metal and its face: Nb on Nb(110); the element that it takes: F; its other ligands, which are O atoms: 0; the atoms of that element on the cell's terrace: 9)", "what_changes": "the atoms of that element that it already has", "about": "These values are gathered from the members' own records, and the series may have further members that aren't given here. A pair of members is compared in the methods that have both. The methods disagree on it if two put it in opposite orders, each by more than any stated margin, and it's otherwise too close to tell if one is within that margin. Signs are counted likewise. A percentage is null where the mean size is within the margin. Agreement between methods doesn't show that they're right.", "quantities": [{"quantity": "the barrier to the ligand's uptake, from the lowest earlier minimum, in eV", "methods_and_checks": ["Plane-wave PAW DFT on slabs in the DFT code, with no zero-point terms. A learned potential proposed the structures, r²SCAN+rVV10 converged them, and any other method is a single point on those. This sort of step hasn't been checked against measurements. In a related check of 14 measured bonds of H, O, Cl and I atoms to metals, r²SCAN+rVV10 overbound by a mean 12% (28% in the four with a halogen), where RPBE erred by 5%. RPBE has no dispersion term, so can put a state that dispersion binds, as it does a large adsorbed molecule, far too high. The methods' agreement is therefore also counted without it. Each member's path starts from just one arrangement. So a difference of several tenths of an eV, or as much as a barrier itself, may only reflect the side from which the ligand comes, or a missed path."], "members": [{"member": "2", "note": "Its own record lists a doubt. Its path ends 0.18 eV above the lowest adsorbed product found.", "r²SCAN+rVV10": 0.74, "rev-vdW-DF2": 0.67, "RPBE": 0.66}, {"member": "3", "note": "Its own record lists a doubt. Its saddle is very loose, or another motion's. It counts from a form of the surface 0.22 eV below the prepared one. The barrier's saddle is that of the approach across the terrace, with the new bond's atoms still 3.4 Å apart. The barrier counts from before a move of 2.8 Å to the path's start, whose own saddle wasn't located. Its path ends 0.26 eV above the lowest adsorbed product found. ", "r²SCAN+rVV10": 0.65, "rev-vdW-DF2": 0.38, "RPBE": 0.36}, {"member": "4", "note": "The barrier counts from before a move of 1.2 Å to the path's start, whose own saddle wasn't located. ", "r²SCAN+rVV10": 0.77, "rev-vdW-DF2": 0.76, "RPBE": 0.93}], "agreement": {"margin": 0.03, "all methods but RPBE": {"on_each_member's_sign": {"agree": 3, "disagree": 0}, "on_each_pair's_order": {"agree": 2, "disagree": 0, "too_close_to_tell": 1}}, "all methods": {"on_each_member's_sign": {"agree": 3, "disagree": 0}, "on_each_pair's_order": {"agree": 2, "disagree": 0, "too_close_to_tell": 1}}, "rev-vdW-DF2 against r²SCAN+rVV10": {"on_each_member's_sign": {"agree": 3, "disagree": 0}, "on_each_pair's_order": {"agree": 2, "disagree": 0, "too_close_to_tell": 1}, "mean_difference": -0.117, "mean_absolute_difference_as_percent_of_the_mean_size": 16.2, "mean_absolute_difference_in_changes_between_members_as_percent_of_their_mean_size": 216.7}, "RPBE against r²SCAN+rVV10": {"on_each_member's_sign": {"agree": 3, "disagree": 0}, "on_each_pair's_order": {"agree": 2, "disagree": 0, "too_close_to_tell": 1}, "mean_difference": -0.07, "mean_absolute_difference_as_percent_of_the_mean_size": 24.5, "mean_absolute_difference_in_changes_between_members_as_percent_of_their_mean_size": 375.0}}}, {"quantity": "the reaction energy of the ligand's uptake, to the lowest adsorbed product found, in eV", "methods_and_checks": ["Plane-wave PAW DFT on slabs in the DFT code, with no zero-point terms. A learned potential proposed the structures, r²SCAN+rVV10 converged them, and any other method is a single point on those. This sort of step hasn't been checked against measurements. In a related check of 14 measured bonds of H, O, Cl and I atoms to metals, r²SCAN+rVV10 overbound by a mean 12% (28% in the four with a halogen), where RPBE erred by 5%. RPBE has no dispersion term, so can put a state that dispersion binds, as it does a large adsorbed molecule, far too high. The methods' agreement is therefore also counted without it."], "members": [{"member": "2", "note": "Its own record lists a doubt.", "r²SCAN+rVV10": 0.49, "rev-vdW-DF2": 0.47, "RPBE": 0.34}, {"member": "3", "note": "Its own record lists a doubt. It counts from a form of the surface 0.22 eV below the prepared one.", "r²SCAN+rVV10": -0.04, "rev-vdW-DF2": -0.26, "RPBE": -0.41}, {"member": "4", "r²SCAN+rVV10": 0.55, "rev-vdW-DF2": 0.55, "RPBE": 0.66}], "agreement": {"margin": 0.03, "all methods but RPBE": {"on_each_member's_sign": {"agree": 3, "disagree": 0}, "on_each_pair's_order": {"agree": 3, "disagree": 0}}, "all methods": {"on_each_member's_sign": {"agree": 3, "disagree": 0}, "on_each_pair's_order": {"agree": 3, "disagree": 0}}, "rev-vdW-DF2 against r²SCAN+rVV10": {"on_each_member's_sign": {"agree": 3, "disagree": 0}, "on_each_pair's_order": {"agree": 3, "disagree": 0}, "mean_difference": -0.08, "mean_absolute_difference_as_percent_of_the_mean_size": 22.2, "mean_absolute_difference_in_changes_between_members_as_percent_of_their_mean_size": 37.3}, "RPBE against r²SCAN+rVV10": {"on_each_member's_sign": {"agree": 3, "disagree": 0}, "on_each_pair's_order": {"agree": 3, "disagree": 0}, "mean_difference": -0.137, "mean_absolute_difference_as_percent_of_the_mean_size": 58.3, "mean_absolute_difference_in_changes_between_members_as_percent_of_their_mean_size": 81.4}}}, {"quantity": "the desorption energy of the lowest adsorbed product found, in eV", "methods_and_checks": ["Plane-wave PAW DFT on slabs in the DFT code, with no zero-point terms. A learned potential proposed the structures, r²SCAN+rVV10 converged them, and any other method is a single point on those. This sort of step hasn't been checked against measurements. In a related check of 14 measured bonds of H, O, Cl and I atoms to metals, r²SCAN+rVV10 overbound by a mean 12% (28% in the four with a halogen), where RPBE erred by 5%. RPBE has no dispersion term, so can put a state that dispersion binds, as it does a large adsorbed molecule, far too high. The methods' agreement is therefore also counted without it."], "members": [{"member": "2", "note": "Its own record lists a doubt.", "r²SCAN+rVV10": 3.4, "rev-vdW-DF2": 3.11, "RPBE": 1.83}, {"member": "3", "note": "Its own record lists a doubt.", "r²SCAN+rVV10": 3.39, "rev-vdW-DF2": 2.97, "RPBE": 1.68}, {"member": "4", "r²SCAN+rVV10": 3.25, "rev-vdW-DF2": 2.53, "RPBE": 1.02}], "agreement": {"margin": 0.03, "all methods but RPBE": {"on_each_member's_sign": {"agree": 3, "disagree": 0}, "on_each_pair's_order": {"agree": 2, "disagree": 0, "too_close_to_tell": 1}}, "all methods": {"on_each_member's_sign": {"agree": 3, "disagree": 0}, "on_each_pair's_order": {"agree": 2, "disagree": 0, "too_close_to_tell": 1}}, "rev-vdW-DF2 against r²SCAN+rVV10": {"on_each_member's_sign": {"agree": 3, "disagree": 0}, "on_each_pair's_order": {"agree": 2, "disagree": 0, "too_close_to_tell": 1}, "mean_difference": -0.477, "mean_absolute_difference_as_percent_of_the_mean_size": 14.2, "mean_absolute_difference_in_changes_between_members_as_percent_of_their_mean_size": 286.7}, "RPBE against r²SCAN+rVV10": {"on_each_member's_sign": {"agree": 3, "disagree": 0}, "on_each_pair's_order": {"agree": 2, "disagree": 0, "too_close_to_tell": 1}, "mean_difference": -1.84, "mean_absolute_difference_as_percent_of_the_mean_size": 54.9, "mean_absolute_difference_in_changes_between_members_as_percent_of_their_mean_size": 440.0}}}, {"quantity": "the reaction energy, to the product in the gas, in eV", "methods_and_checks": ["Plane-wave PAW DFT on slabs in the DFT code, with no zero-point terms. A learned potential proposed the structures, r²SCAN+rVV10 converged them, and any other method is a single point on those. This sort of step hasn't been checked against measurements. In a related check of 14 measured bonds of H, O, Cl and I atoms to metals, r²SCAN+rVV10 overbound by a mean 12% (28% in the four with a halogen), where RPBE erred by 5%. RPBE has no dispersion term, so can put a state that dispersion binds, as it does a large adsorbed molecule, far too high. The methods' agreement is therefore also counted without it."], "members": [{"member": "2", "note": "Its own record lists a doubt.", "r²SCAN+rVV10": 3.89, "rev-vdW-DF2": 3.57, "RPBE": 2.18}, {"member": "3", "note": "Its own record lists a doubt. It counts from a form of the surface 0.22 eV below the prepared one.", "r²SCAN+rVV10": 3.35, "rev-vdW-DF2": 2.71, "RPBE": 1.27}, {"member": "4", "r²SCAN+rVV10": 3.8, "rev-vdW-DF2": 3.08, "RPBE": 1.67}], "agreement": {"margin": 0.03, "all methods but RPBE": {"on_each_member's_sign": {"agree": 3, "disagree": 0}, "on_each_pair's_order": {"agree": 3, "disagree": 0}}, "all methods": {"on_each_member's_sign": {"agree": 3, "disagree": 0}, "on_each_pair's_order": {"agree": 3, "disagree": 0}}, "rev-vdW-DF2 against r²SCAN+rVV10": {"on_each_member's_sign": {"agree": 3, "disagree": 0}, "on_each_pair's_order": {"agree": 3, "disagree": 0}, "mean_difference": -0.56, "mean_absolute_difference_as_percent_of_the_mean_size": 15.2, "mean_absolute_difference_in_changes_between_members_as_percent_of_their_mean_size": 74.1}, "RPBE against r²SCAN+rVV10": {"on_each_member's_sign": {"agree": 3, "disagree": 0}, "on_each_pair's_order": {"agree": 3, "disagree": 0}, "mean_difference": -1.97, "mean_absolute_difference_as_percent_of_the_mean_size": 53.6, "mean_absolute_difference_in_changes_between_members_as_percent_of_their_mean_size": 77.8}}}]}